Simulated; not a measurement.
{"formula": "Sn7GeO16", "space_group": "Immm", "property": "large polarons", "method": {"name": "r²SCAN, by Fröhlich's model and Feynman's solution of it, from the band masses, the Born charges and the vibrations at Γ", "program": "dft", "known_error": "In our tests on six simple semiconductors and halides, the electrons' coupling lay within 20% of the value that follows from measurements in five (listed by Devreese, arXiv:cond-mat/0004497) and was half of it in CuCl (whose measured phonon we took from memory), and holes, edges of d or f bands and compounds of Pb, Bi or Po weren't tested."}, "notes": ["Spin–orbit coupling is left out. Where the edge is made of the p, d or f levels of Sn, it can change a mass severalfold, and the other values change with the mass.", "Masses are in electron masses, at the polar phonons' energy from each band edge, and α is the Fröhlich coupling. The model leaves out short-range forces, which can trap a carrier whatever its α.", "The remaining notes are on the crystal's structure and ground state.", "The gap of an oxide of Zn, Cd, In or tetravalent Sn in r²SCAN is often half the real one."], "structure": {"cell": {"a": 6.671, "b": 6.682, "c": 12.634}, "sites": [["Sn", "2a", 0, 0, 0], ["Sn", "4i", 0, 0, 0.2544], ["Sn", "4j", 0.5, 0, 0.1233], ["Sn", "4j", 0.5, 0, 0.3765], ["Ge", "2c", 0.5, 0.5, 0], ["O", "4e", 0.3035, 0, 0], ["O", "4f", 0.2051, 0.5, 0], ["O", "8l", 0, 0.1872, 0.3849], ["O", "8l", 0, 0.1944, 0.1268], ["O", "8m", 0.3064, 0, 0.2491]], "relaxed_in": "r²SCAN", "starting_structure": "an ordered model of a disordered alloy, made by putting other elements into a structure from the Materials Project or the Crystallography Open Database and relaxing it with the learned potential PET-OMat"}, "values": {"electron_frohlich_coupling": 1.04, "electron_polaron_binding_meV": 76, "electron_polaron_mass_m_e": 0.27, "hole_frohlich_coupling": 2.73, "hole_polaron_binding_meV": 205, "hole_polaron_mass_m_e": 2.7, "mean_longitudinal_polar_phonon_meV": 72}, "ground_state": {"method": "r²SCAN", "program": "dft", "energy_above_hull_meV_per_atom": 20, "magnetic_order": "none"}, "notes_on_the_results": {"notes": ["ε∞ is 4.13 and ε₀ is 11.9, and 1/ε∞ − 1/ε₀, as a mean over directions, is 0.158. The longitudinal polar modes that screen most lie between 42 and 94 meV.", "Electrons: the conductivity mass is 0.22, and α uses ⟨√m⟩² = 0.22. Summed over the polar modes, α is 1.04, and with a mean phonon of 72 meV the length √(ħ/2mω) is 15.4 Å. The polaron is bound by 75.9 meV, and its mass is 0.27.", "Holes: the conductivity mass is 1.5, and α uses ⟨√m⟩² = 1.6. Summed over the polar modes, α is 2.73, and with a mean phonon of 72 meV the length √(ħ/2mω) is 5.8 Å. That is only a few atomic spacings, so the model's values are rough, and the carrier may well trap itself and hop. The polaron is bound by 205 meV, and its mass is 2.7."]}, "run_times": {"this_property": ["r²SCAN DFPT Γ-point phonons, permittivity and Born charges with their ground state (24 atoms, 72 k-points, further k-points of its own for the field's response): 2.2 min on 16 vCPUs (AMD EPYC).", "r²SCAN single point with band energies (24 atoms, 32 k-points, bands at 56 k-points): 8 s on 16 vCPUs (AMD EPYC).", "Together these used 38 vCPU-minutes."]}}